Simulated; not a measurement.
{"material": "amorphous Sb₃₈Ge₂₃S₃₉", "family": "selector and phase-change alloys", "design": {"base": "Sb", "second": "Ge", "second_percent": 23, "third": "S", "third_percent": 39, "fourth": null, "fourth_percent": 0}, "nominal_atomic_percent": {"Ge": 23.0, "S": 39.0, "Sb": 38.0}, "method": "One cell of this glass, which learned potentials quenched from the melt and DFT then relaxed. One cell's values scatter about the glass's. The melts were cooled under a load, which was chosen to bring six trial glasses near their measured densities. So fast a quench leaves more disorder than a real glass has, and the composition may really crystallise or unmix. VASP then calculated the cells in r²SCAN+rVV10 at one k-point, without spin. A cell counts as relaxed if no force is over 0.15 eV/Å. A learned potential proposes how the ions follow a strain or a field, and directions in which it slides are pinned. That can leave one cell's modulus a fifth too high. The moduli are Voigt's averages, an upper bound. Neighbours are counted within 0.4 Å of the sum of their covalent radii but not across four-membered rings, and their means are over the atoms. The mean bond length averages each kind of bond's median. The formation energy is from the elements' crystals and molecules, whose runs had their own cutoff and k-meshes, with no correction. The electrons' responses are plain r²SCAN's. The spectrum is of independent electrons on a finer mesh, with the empty bands raised by HSE06's shift. Tauc's line is fitted where α is 100,000 to 400,000 per cm. The index is at 1550 nm, from that spectrum alone. The index leaves out the defects' absorption, below the Tauc gap or under 0.25 eV in r²SCAN. A nearly gapless cell's index can be a fifth from the others'.", "check_against_measurements": {"summary": "Against measurements on chalcogenide films and glasses, this method's mean error, and its root-mean-square error in a change, were: density 3% low and 4% (32 cases, and 1 with no value); Young's modulus 14% low and 20% (32 cases); index 7% high and 11% (18 cases); dielectric constant κ 4% high and 24% (8 cases, and 2 with no value); Tauc gap 22% low and 29% (27 cases). Over amorphous materials of all sorts, they were 1% high and 2% for 50 bond lengths, and 1% high and 13% for 53 coordination numbers. Between like materials the Tauc gap did no better than predicting no change. There were too few cases to judge dielectric constant κ. No formation energy or thermal conductivity was compared.", "properties": {"density": {"bar": "met", "least_change_taken_as_resolved": "10%"}, "Young's modulus": {"bar": "missed, with an error in a change of 20%, against a bar of 13% and 44% for predicting no change", "least_change_taken_as_resolved": "22%"}, "refractive index": {"bar": "missed, with an error in a change of 11%, against a bar of 3.5% and 22% for predicting no change", "least_change_taken_as_resolved": "13%"}, "mean bond length": {"bar": "missed, with an error in a change of 2.7% among films, against a bar of 2% and 22% for predicting no change", "least_change_taken_as_resolved": "4%"}, "mean coordination number": {"bar": "missed, with an error in a change of 13% (15% among films), against a bar of 10% and 69% for predicting no change", "least_change_taken_as_resolved": "17%"}}, "failed": {"Tauc gap, between like materials": "an error in a change of 29%, against a bar of 9% and 24% for predicting no change"}}, "atoms_in_the_cell": {"Ge": 23, "S": 39, "Sb": 38}, "density_g_per_cm3": 4.618, "youngs_modulus_gpa": 30.69, "mean_coordination": 2.88, "mean_bond_length_angstrom": 2.546, "formation_energy_ev_per_atom": -0.094, "bulk_modulus_gpa": 23.62, "shear_modulus_gpa": 11.956, "failures": [], "structure_from_the_learned_potential": {"cubic_cell_side_angstrom": 13.973, "positions_angstrom": {"Ge": [[5.44, 12.806, 12.937], [2.402, 5.446, 12.119], [7.135, 3.813, 3.282], [7.119, 3.789, 13.865], [3.691, 6.917, 1.256], [2.784, 8.717, 11.888], [2.903, 0.224, 0.235], [5.413, 5.454, 9.983], [8.33, 6.69, 8.95], [4.558, 2.508, 11.954], [7.351, 7.719, 12.668], [0.34, 12.156, 4.354], [4.941, 4.678, 0.814], [5.107, 12.844, 2.89], [4.858, 6.708, 7.896], [3.649, 10.997, 1.913], [8.474, 11.447, 13.193], [12.158, 13.807, 0.128], [4.744, 11.137, 7.406], [1.377, 10.367, 2.893], [12.845, 6.184, 11.227], [9.502, 5.868, 1.277], [0.169, 7.972, 9.885]], "S": [[6.809, 11.734, 6.803], [8.673, 5.196, 13.115], [11.146, 4.992, 10.42], [1.096, 13.691, 2.896], [13.34, 1.658, 0.864], [1.414, 12.238, 6.32], [8.677, 7.981, 10.755], [13.512, 12.828, 12.599], [2.257, 6.975, 10.238], [7.488, 4.692, 9.538], [1.989, 7.308, 13.757], [7.418, 5.886, 2.371], [3.859, 13.037, 8.184], [4.745, 9.952, 9.32], [12.109, 1.5, 10.464], [10.769, 3.34, 7.64], [9.479, 13.418, 7.879], [2.556, 6.403, 3.139], [11.855, 12.155, 1.656], [10.244, 3.624, 1.927], [6.836, 7.747, 7.582], [5.202, 0.278, 1.063], [9.739, 11.587, 11.09], [11.899, 7.1, 13.091], [0.182, 4.505, 12.024], [6.546, 10.152, 12.261], [3.26, 11.757, 13.748], [4.89, 3.665, 2.845], [5.345, 6.486, 11.951], [6.749, 2.397, 12.109], [4.0, 3.618, 10.09], [10.195, 0.508, 13.476], [0.882, 13.895, 9.381], [6.689, 13.09, 10.155], [0.565, 9.474, 11.591], [13.515, 5.578, 6.681], [9.57, 9.521, 13.929], [3.431, 3.231, 13.76], [3.768, 0.396, 11.83]], "Sb": [[2.417, 11.964, 9.853], [0.822, 10.353, 7.868], [12.347, 3.776, 0.152], [11.586, 9.46, 12.523], [6.861, 0.995, 6.004], [12.215, 10.879, 9.321], [10.726, 6.895, 7.839], [5.4, 8.985, 1.552], [11.163, 2.636, 5.316], [13.746, 1.63, 6.123], [13.144, 3.607, 8.21], [0.825, 7.972, 4.032], [2.673, 1.669, 3.07], [4.168, 0.314, 5.083], [7.177, 10.6, 9.9], [1.372, 3.571, 4.797], [11.701, 12.469, 4.995], [7.62, 11.953, 2.714], [2.528, 7.888, 6.995], [10.334, 8.733, 3.568], [0.292, 0.953, 11.505], [12.291, 5.183, 4.564], [13.374, 10.342, 0.869], [9.742, 6.389, 5.166], [5.798, 8.273, 4.343], [7.792, 10.265, 5.033], [9.025, 13.826, 10.285], [10.615, 2.92, 11.903], [8.838, 0.194, 4.089], [3.276, 2.878, 6.796], [4.857, 5.011, 5.833], [11.952, 13.36, 7.792], [7.488, 3.842, 5.887], [3.634, 9.916, 5.316], [8.33, 2.056, 1.648], [10.154, 9.735, 7.675], [12.042, 9.705, 5.594], [12.628, 7.763, 2.073]]}}, "structure_relaxed_by_dft": {"cubic_cell_side_angstrom": 13.949, "positions_angstrom": {"Ge": [[5.364, 12.852, 13.03], [2.413, 5.446, 12.143], [7.115, 3.821, 3.295], [7.098, 3.781, 13.812], [3.738, 6.922, 1.215], [2.77, 8.724, 11.852], [2.709, 0.12, 0.209], [5.339, 5.496, 9.987], [8.297, 6.653, 8.941], [4.51, 2.483, 11.951], [7.366, 7.721, 12.651], [0.397, 12.096, 4.378], [4.944, 4.668, 0.788], [4.984, 12.782, 2.892], [4.782, 6.751, 7.883], [3.638, 10.92, 1.88], [8.514, 11.465, 13.186], [12.223, 13.765, 0.184], [4.842, 11.125, 7.387], [1.44, 10.242, 2.966], [12.824, 6.168, 11.251], [9.492, 5.877, 1.291], [0.105, 7.959, 9.862]], "S": [[6.914, 11.66, 6.714], [8.694, 5.18, 13.106], [11.147, 4.951, 10.428], [1.14, 13.528, 2.782], [13.337, 1.666, 1.001], [1.507, 12.256, 6.33], [8.693, 7.977, 10.717], [13.565, 12.804, 12.598], [2.202, 6.955, 10.231], [7.415, 4.692, 9.587], [1.986, 7.378, 13.787], [7.397, 5.891, 2.378], [3.972, 13.026, 8.186], [4.85, 9.941, 9.313], [12.147, 1.528, 10.451], [10.732, 3.354, 7.742], [9.558, 13.499, 7.794], [2.687, 6.287, 3.116], [11.886, 12.087, 1.695], [10.247, 3.647, 1.957], [6.831, 7.686, 7.534], [5.014, 0.303, 1.083], [9.985, 11.727, 11.016], [11.752, 7.08, 13.071], [0.215, 4.503, 12.083], [6.648, 10.172, 12.24], [3.234, 11.666, 13.68], [4.901, 3.6, 2.797], [5.289, 6.627, 11.914], [6.705, 2.335, 12.103], [3.937, 3.649, 10.112], [10.269, 0.511, 13.468], [0.985, 13.916, 9.381], [6.784, 13.077, 10.091], [0.529, 9.499, 11.562], [13.369, 5.577, 6.465], [9.593, 9.583, 0.069], [3.404, 3.197, 13.768], [3.736, 0.371, 11.797]], "Sb": [[2.477, 11.95, 9.843], [0.841, 10.389, 7.913], [12.367, 3.761, 0.201], [11.62, 9.463, 12.595], [6.729, 0.961, 5.946], [11.906, 10.823, 9.392], [10.693, 6.828, 7.818], [5.452, 8.976, 1.542], [10.939, 2.566, 5.423], [13.639, 1.684, 6.056], [13.139, 3.692, 8.142], [0.938, 7.819, 4.006], [2.549, 1.624, 3.001], [3.993, 0.314, 5.092], [7.255, 10.593, 9.853], [1.263, 3.61, 4.656], [11.756, 12.431, 5.055], [7.512, 11.94, 2.538], [2.421, 8.011, 6.916], [10.446, 8.673, 3.535], [0.338, 0.976, 11.516], [11.991, 5.044, 4.461], [13.432, 10.286, 0.912], [9.585, 6.439, 5.188], [5.729, 8.248, 4.334], [7.806, 10.219, 4.866], [9.07, 13.91, 10.183], [10.627, 2.883, 11.941], [8.679, 0.181, 4.001], [3.195, 2.887, 6.67], [4.823, 5.02, 5.831], [12.017, 13.323, 7.853], [7.428, 3.767, 5.938], [3.657, 9.991, 5.279], [8.337, 2.07, 1.646], [10.06, 9.657, 7.573], [12.111, 9.648, 5.611], [12.719, 7.657, 2.043]]}}, "run_times": ["melt and quench on a learned NEP in LAMMPS, and an anneal on PET-MAD-S 1.6, 6 runs (100 atoms): 1,055 to 1,118 s each on 4 vCPUs (AMD EPYC).", "r²SCAN+rVV10 relaxation in VASP, 6 runs (100 atoms): 286 to 1,461 s each on 16 vCPUs (AMD EPYC, Intel Xeon).", "r²SCAN response to a field in VASP, 3 runs (100 atoms): 1,315 to 5,783 s each on 16 vCPUs (AMD EPYC, Intel Xeon).", "r²SCAN+rVV10 elastic constants in VASP, 6 runs (100 atoms): 587 to 1,188 s each on 16 vCPUs (AMD EPYC, Intel Xeon).", "HSE06 levels in VASP, 4 runs (100 atoms): 130 to 217 s each on 16 vCPUs (AMD EPYC, Intel Xeon).", "r²SCAN optical spectrum in VASP, 4 runs (100 atoms): 365 to 644 s each on 16 vCPUs (AMD EPYC, Intel Xeon).", "r²SCAN response to a field in VASP, with no result: 106 s on 16 vCPUs (AMD EPYC).", "r²SCAN+rVV10 force constants in VASP, 2 runs (100 atoms): 745 to 936 s each on 16 vCPUs (AMD EPYC, Intel Xeon)."]}